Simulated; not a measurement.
{"formula": "LaIrGa", "space_group": "P-62m", "property": "plasma frequency and Fermi velocity", "method": {"name": "r²SCAN", "program": "The DFT code and BoltzTraP2 26.3.1", "known_error": "In our tests on 28 metals, its plasma frequencies missed the measured ones by 13% in the median and were mostly too high, most of all in the magnets Fe and FeSn, at 1.7 and 2.6 times the measured."}, "notes": ["BoltzTraP2 interpolated the bands from 108 irreducible k-points. The sums over the Fermi surface are at 300 K, without spin–orbit coupling. The plasma frequency is Drude's, unscreened. All electrons are taken to have one mean free path λ, which isn't calculated. Correlations that make electrons heavier are left out."], "caution": "The crystal's structure or ground state is in some doubt; see the notes after the results.", "structure": {"cell": {"a": 7.201, "c": 4.186}, "sites": [["La", "3f", 0.4173, 0, 0], ["Ir", "1a", 0, 0, 0], ["Ir", "2d", "1/3", "2/3", 0.5], ["Ga", "3g", 0.77, 0, 0.5]], "relaxed_in": "r²SCAN", "starting_structure": "a calculated one from the Alexandria database"}, "values": {"plasma_frequency_eV": 2.86, "rms_fermi_velocity_1e5_m_per_s": 2.68, "resistivity_times_mean_free_path_1e-16_ohm_m2": 19.0, "lowest_plasma_frequency_eV": 2.74, "highest_plasma_frequency_eV": 3.07, "resistivity_times_mean_free_path_along_best_axis_1e-16_ohm_m2": 15.3, "resistivity_times_mean_free_path_along_worst_axis_1e-16_ohm_m2": 21.6}, "ground_state": {"method": "r²SCAN", "program": "dft", "energy_above_hull_meV_per_atom": 31, "magnetic_order": "none"}, "notes_on_the_results": {"notes": ["The plasma frequency is 2.74 eV in the ab plane and 3.07 along c, with a root mean square of 2.86. On their own k-mesh, these sums have 0.91 states per eV and atom at the Fermi level.", "The resistivity times λ is 21.6 × 10⁻¹⁶ Ω m² in the ab plane and 15.3 along c, with a harmonic mean of 19.0.", "The remaining notes are on the crystal's structure and ground state.", "The crystal lies 31 meV per atom above another structure of this formula, one built by analogy with a form of CeIrGa, in space group Pnma."]}, "run_times": {"this_property": ["r²SCAN single point with band energies (9 atoms, 360 k-points, bands at 48 k-points): 14 s on 4 vCPUs (AMD EPYC).", "r²SCAN single point with band energies, 2 runs (9 atoms, 360 k-points): 16 s (bands at 108 k-points) and 22 s (bands at 320 k-points) on 16 vCPUs (AMD EPYC).", "BoltzTraP2, band interpolation and Boltzmann transport, 2 runs (9 atoms, 5 bands): 3 s (48 irreducible k-points) and 3 s (108 irreducible k-points) on 4 vCPUs (AMD EPYC).", "Together these used 11 vCPU-minutes."]}}